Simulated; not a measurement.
{"formula": "BaFe(SO4)2", "space_group": "P-1", "property": "lattice thermal conductivity", "of": {"temperature_K": 300}, "method": {"name": "the phonons' Boltzmann equation with three-phonon, four-phonon and isotope scattering but none by spins, and wave-like tunnelling between branches, on forces from r²SCAN+U", "program": "The DFT code, phono3py 4.13 and FourPhonon 1.3, with our own scripts for the force constants", "known_error": "In our test of r²SCAN near 300 K on 7 crystals with such strongly damped phonons, it was typically a factor of 1.4 from the measured value, and mostly too low. None of those was a metal or a magnet, or held hydrogen."}, "notes": ["The crystal is taken as perfectly ordered, and any mixing of its elements on one kind of site, as in a solid solution, would usually lower the conductivity, and greatly if their masses differ widely.", "The conductivity is a mean over directions, for the perfect lattice as it is at 0 K, whether or not that survives to this temperature.", "The force constants were fitted to the forces in 70 randomly displaced supercells, with Born charges found by perturbation theory with PBEsol+U, on the crystal as relaxed in that, with a U of 3.5 eV on Fe.", "The forces are those of the antiferromagnetic state that was calculated, at 0 K. Heat that the spins carry is left out, and so is their scattering of phonons. That scattering would lower the lattice's part, above all where the spins are disordered. In our test at 300 K, MnF₂, MnO and MnTe, and NiO and Fe₂O₃ with a U, came out at 0.7 to 1.4 times their measured conductivities, but Cr₂O₃ at 3.4 times.", "The strongest bonds set the cubic forces' share, which says little of a loosely held atom.", "The carriers' medians are weighted by the heat that each mode carries, and that of the free path needn't be the product of the other two. These medians follow whichever modes still carry the heat, so more scattering can raise them.", "Branches are counted from the lowest at each wavevector.", "The phonons' mesh has 847 wavevectors, and a listed mode's share of the heat is that of all its equivalent wavevectors together. The modes nearest Γ also stand for the longer waves that the mesh misses, so their shares, and those of the lowest frequencies, depend on the mesh. The four-phonon rates are sampled at random, so the lifetime and share of a mode that is scattered mostly that way can be far off.", "Tunnelling between branches is in the conductivity, and is left out of the shares of the heat and of the medians.", "The heat capacity and the diffusivity too are the vibrations' alone.", "Wavevectors q are in the reciprocal axes of the conventional cell.", "The remaining notes are on the crystal's structure and ground state.", "In our tests on oxides, the gap in r²SCAN with a U missed measured ones by 0.5 eV on average, and was about as often too wide as too narrow.", "r²SCAN+U can choose the wrong magnetic order, or give one to a crystal that really has none.", "With a U, an order of the d orbitals can distort a crystal far more than it really does."], "caution": "Some of these results are doubtful; see the notes after them.", "values": {"conductivity_W_per_m_K": 1.6, "conductivity_by_axis_W_per_m_K": {"a": 1.7, "b": 1.7, "c": 1.5}, "principal_conductivities_W_per_m_K": [1.4, 1.7, 1.8], "isotopically_pure_conductivity_W_per_m_K": 1.6, "conductivity_in_100_nm_grains_W_per_m_K": 1.4, "conductivity_by_axis_within_one_100_nm_grain_W_per_m_K": {"a": 1.5, "b": 1.5, "c": 1.3}, "frequency_below_which_heat_is_carried_in_100_nm_grains_cm-1": {"50%": 63, "90%": 176}, "percent_of_heat_by_the_lowest_three_branches_in_100_nm_grains": 65, "lattice_thermal_diffusivity_mm2_per_s": 0.81, "isochoric_heat_capacity_MJ_per_m3_K": 2.03, "heat_carriers": {"median_free_path_nm": 7.9, "median_speed_km_per_s": 2.4, "median_lifetime_ps": 3.0, "percent_of_heat_capacity_that_carries_half_the_heat": 1.2}, "frequency_below_which_heat_is_carried_cm-1": {"50%": 56, "90%": 163}, "percent_of_heat_by_frequency_cm-1": {"0 to 25": 14, "25 to 50": 30, "50 to 75": 22, "75 to 100": 10, "100 to 125": 7, "125 to 150": 4, "150 to 175": 4, "175 to 200": 2, "200 to 225": 1, "225 to 250": 2, "over 250": 4}, "percent_of_heat_by_branch": {"1": 23, "2": 22, "3": 25, "4": 5, "5": 5, "6": 2, "7 to 36": 18}, "modes_that_carry_the_most_heat": [{"branch": 3, "at": "q = (0, 0, 1/7)", "equivalent_wavevectors": 2, "frequency_cm-1": 29, "speed_km_per_s": 4.6, "lifetime_ps": 20, "percent_of_heat": 3.2}, {"branch": 3, "at": "q = (1/11, 1/11, 0)", "equivalent_wavevectors": 2, "frequency_cm-1": 31, "speed_km_per_s": 4.5, "lifetime_ps": 14, "percent_of_heat": 2.4}, {"branch": 3, "at": "q = (1/11, 0, 0)", "equivalent_wavevectors": 2, "frequency_cm-1": 30, "speed_km_per_s": 4.2, "lifetime_ps": 15, "percent_of_heat": 2.3}, {"branch": 3, "at": "q = (0, 1/11, 0)", "equivalent_wavevectors": 2, "frequency_cm-1": 30, "speed_km_per_s": 4.3, "lifetime_ps": 14, "percent_of_heat": 2.2}, {"branch": 2, "at": "q = (1/11, 0, 0)", "equivalent_wavevectors": 2, "frequency_cm-1": 22, "speed_km_per_s": 2.9, "lifetime_ps": 25, "percent_of_heat": 1.7}, {"branch": 2, "at": "q = (0, 1/11, 0)", "equivalent_wavevectors": 2, "frequency_cm-1": 20, "speed_km_per_s": 2.9, "lifetime_ps": 23, "percent_of_heat": 1.6}, {"branch": 2, "at": "q = (1/11, 1/11, 0)", "equivalent_wavevectors": 2, "frequency_cm-1": 19, "speed_km_per_s": 2.7, "lifetime_ps": 20, "percent_of_heat": 1.2}, {"branch": 1, "at": "q = (1/11, 0, 0)", "equivalent_wavevectors": 2, "frequency_cm-1": 20, "speed_km_per_s": 2.9, "lifetime_ps": 18, "percent_of_heat": 1.2}], "heat_capacity_weighted_anharmonic_linewidth_percent_of_frequency": 4.1, "cubic_forces_at_classical_thermal_displacements_percent_of_harmonic": 13, "four_phonon_percent_of_heat_carrying_phonons_scattering": 17, "tunnelling_percent_of_conductivity": 19}, "structure": {"cell": {"a": 4.974, "b": 4.979, "c": 7.618, "alpha": 89.46, "beta": 89.02, "gamma": 60.33}, "sites": [["Ba", "1a", 0, 0, 0], ["Fe", "1b", 0, 0, 0.5], ["S", "2i", 0.3289, 0.3357, 0.2626], ["O", "2i", 0.0765, 0.6403, 0.321], ["O", "2i", 0.2705, 0.0848, 0.3236], ["O", "2i", 0.3327, 0.3322, 0.0675], ["O", "2i", 0.3678, 0.7191, 0.678]], "relaxed_in": "r²SCAN+U (U = 2.5 eV on Fe)", "starting_structure": "a calculated one, made by putting other elements into a structure from the Materials Project or the Crystallography Open Database and relaxing it with the learned potential PET-OMat"}, "ground_state": {"method": "r²SCAN+U", "program": "dft", "energy_above_hull_meV_per_atom": 17, "magnetic_order": "antiferromagnetic", "kind_of_order_is_decided_in_this_method": false}, "notes_on_the_results": {"notes": ["Those differ slightly, which adds to the error of any difference between the runs, and can by itself fail a check.", "The direction of the lowest principal value lies 18° from c.", "The conductivity would be 22% higher without four-phonon scattering, and unchanged in the relaxation-time approximation.", "Our own correction for the longest sound waves, which phono3py's mesh samples poorly, gives 11% of the conductivity.", "The grains' walls are taken to scatter every phonon. The conductivity in grains includes 0.31 W/(m K) of tunnelling, which was calculated again with the walls' scattering added to the modes' widths. The values by axis within one grain include tunnelling.", "Tunnelling isn't calculated again for the mean values without four-phonon scattering and with one isotope of each element, but is held at 0.31 W/(m K).", "By the fitted force constants, the lowest optical mode at Γ is 90 cm⁻¹, with 55% of its kinetic energy on Ba, 22% on O and 18% on Fe; and the lowest mode of the waves that double the cell, at q = (0, 0, 1/2), is 51 cm⁻¹, moving the atoms mostly along b, with 74% of its kinetic energy on Ba and 19% on O. A mode can be low because its atoms are heavy, so these shares needn't show which atom is held most loosely.", "At 300 K its phonons are strongly damped. Heat then also shifts their frequencies, which is left out, and can change the value by a third or more.", "A separate calculation of its harmonic spectrum, by frozen waves, found no imaginary mode at its own wavevectors.", "The remaining notes are on the crystal's structure and ground state.", "The crystal's relaxation began in space group P-3 with 12 atoms in the primitive cell, and didn't keep that symmetry.", "The magnetic order is undecided, since the lowest states are too close to rank with confidence.", "The gap depends on the order: in r²SCAN+U and on the same k-points, another state, with a net moment of 4.0 μB per formula unit, has a gap that is 0.10 eV narrower."]}, "run_times": {"this_property": ["Drawing of randomly displaced supercells: 3 s on 4 vCPUs (AMD EPYC).", "r²SCAN+U single point, with its SCF unconverged, 4 runs (120 atoms, spin-polarised): from 14 min (4 k-points) to 23 min (6 k-points) on 16 vCPUs (AMD EPYC), summing to 67 min.", "r²SCAN+U single point, 4 runs (120 atoms, spin-polarised): from 33 min (4 k-points) to 53 min (6 k-points) on 32 vCPUs (AMD EPYC), summing to 3.0 h.", "r²SCAN+U single point, 6 runs (spin-polarised): from 11 min (72 atoms, 4 k-points) to 45 min (96 atoms, 4 k-points) on 16 vCPUs (AMD EPYC), summing to 3.1 h.", "r²SCAN+U single point, 64 runs (spin-polarised): from 37 s (72 atoms, 4 k-points) to 9.6 min (120 atoms, 6 k-points) on 16 vCPUs (AMD EPYC), summing to 2.4 h.", "PBEsol+U single point, 4 runs (24 atoms, spin-polarised): from 12 s (18 k-points, light settings) to 32 s (32 k-points) on 4 vCPUs (AMD EPYC), summing to 85 s.", "PBEsol+U single point (24 atoms, 128 k-points, spin-polarised): 24 s on 16 vCPUs (AMD EPYC).", "PBEsol+U search for the lowest filling of the orbitals, 2 runs (24 atoms, 8 k-points, spin-polarised, light settings): 13 to 71 s each on 4 vCPUs (AMD EPYC).", "PBEsol+U relaxation (24 atoms, 32 k-points, spin-polarised, 7 steps): 17 s on 16 vCPUs (AMD EPYC).", "PBEsol+U single point with band energies, 2 runs (24 atoms, 128 k-points, spin-polarised): 29 s (bands at 74 k-points) and 44 s (bands at 131 k-points) on 16 vCPUs (AMD EPYC).", "PBEsol+U DFPT permittivity and Born charges with their ground state (24 atoms, 32 k-points, further k-points of its own for the field's response, spin-polarised): 1.8 min on 16 vCPUs (AMD EPYC).", "phono3py and FourPhonon, phonon Boltzmann transport with three-phonon scattering and randomly sampled four-phonon processes, after a fit of force constants to given forces (12 atoms, 847 three-phonon q-points): 12 min on 16 vCPUs (AMD EPYC).", "Together these used 206 vCPU-hours."]}}